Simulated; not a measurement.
{"formula": "ZnW2O6", "space_group": "Cc", "property": "electric field gradients and quadrupole couplings", "method": {"name": "r²SCAN+U (U = 3 eV on W)", "program": "dft", "known_error": "In our tests on 74 crystals, none a known magnet or with a U, 83 quadrupole couplings lay typically 10% from the measured ones, but small ones can be far off, and in four salts with nearly degenerate d orbitals Fe's Mössbauer splittings were mostly 1.6 to 3 times too large."}, "notes": ["The gradients are for atoms at rest. Vzz is the tensor's principal value of largest size. A coupling is the size of eQVzz/h, for the isotope's tabulated quadrupole moment Q (Stone, IAEA, INDC(NDS)-0833, 2021). A site's number counts its element's sites in the structure's order.", "Spin–orbit coupling is left out, which can move the gradients at and beside W. In our tests it moved some heavy elements' by next to nothing, and Bi's in Bi₂Se₃ by over half.", "We haven't compared a gradient at W1, W2, W3 and W4 with measurement, so the known error doesn't cover it.", "The gradients are those of the magnetic state, whose order, uneven filling of the orbitals or slight distortion can give a site a gradient or an asymmetry that the structure's symmetry forbids. Where it makes a site's atoms differ, the largest is given. An NQR line leaves out the hyperfine field of that order, which would split it.", "The remaining notes are on the crystal's structure and ground state.", "The gap in r²SCAN+U may be too narrow, but a U on Mo or W can also open a gap in a crystal that is really a metal.", "The magnetic orders were compared without spin–orbit coupling, which is strong on W, and can change which is lowest.", "r²SCAN+U can choose the wrong magnetic order, or give one to a crystal that really has none.", "A U can give moments to a compound with one d electron that really has none, as it does the metal SrVO₃, and VO₂, whose ions really pair.", "With a U, an order of the d orbitals can distort a crystal far more than it really does."], "caution": "Some of these results are doubtful; see the notes after them.", "structure": {"cell": {"a": 10.15, "b": 11.252, "c": 8.978, "beta": 123.74}, "sites": [["Zn", "4a", 0, 0.1228, 0], ["Zn", "4a", 0.0006, 0.3758, 0.501], ["W", "4a", 0.1022, 0.1296, 0.7409], ["W", "4a", 0.11, 0.3798, 0.2476], ["W", "4a", 0.3559, 0.1254, 0.2555], ["W", "4a", 0.3664, 0.3739, 0.7591], ["O", "4a", 0.0054, 0.4878, 0.3122], ["O", "4a", 0.0061, 0.2376, 0.8207], ["O", "4a", 0.1792, 0.2632, 0.6792], ["O", "4a", 0.1815, 0.2425, 0.1854], ["O", "4a", 0.1845, 0.4886, 0.6801], ["O", "4a", 0.1858, 0.005, 0.1901], ["O", "4a", 0.3085, 0.3733, 0.4961], ["O", "4a", 0.3125, 0.124, 0.0122], ["O", "4a", 0.42, 0.3743, 0.0023], ["O", "4a", 0.4261, 0.1222, 0.4923], ["O", "4a", 0.4917, 0.2391, 0.8108], ["O", "4a", 0.4958, 0.491, 0.3177]], "relaxed_in": "r²SCAN+U (U = 3 eV on W)", "starting_structure": "a calculated one from the Alexandria database"}, "values": {"sites": {"Zn1": {"Vzz_1e21_V_per_m2": -3.84, "asymmetry": 0.44, "Vzz_axis": "towards a neighbouring O", "isotope": "67Zn", "quadrupole_coupling_size_MHz": 11.3, "highest_NQR_line_MHz": 3.28}, "Zn2": {"Vzz_1e21_V_per_m2": -2.16, "asymmetry": 0.07, "Vzz_axis": "towards a neighbouring O", "isotope": "67Zn", "quadrupole_coupling_size_MHz": 6.37, "highest_NQR_line_MHz": 1.91}, "W1": {"Vzz_1e21_V_per_m2": -7.77, "asymmetry": 0.1}, "W2": {"Vzz_1e21_V_per_m2": -5.27, "asymmetry": 0.55}, "W3": {"Vzz_1e21_V_per_m2": -8.01, "asymmetry": 0.56}, "W4": {"Vzz_1e21_V_per_m2": 9.44, "asymmetry": 0.98}, "O1": {"Vzz_1e21_V_per_m2": 4.34, "asymmetry": 0.85, "isotope": "17O", "quadrupole_coupling_size_MHz": 2.68, "highest_NQR_line_MHz": 0.728}, "O2": {"Vzz_1e21_V_per_m2": 4.66, "asymmetry": 0.97, "isotope": "17O", "quadrupole_coupling_size_MHz": 2.89, "highest_NQR_line_MHz": 0.767}, "O3": {"Vzz_1e21_V_per_m2": -4.5, "asymmetry": 0.9, "isotope": "17O", "quadrupole_coupling_size_MHz": 2.78, "highest_NQR_line_MHz": 0.749}, "O4": {"Vzz_1e21_V_per_m2": -3.8, "asymmetry": 0.91, "isotope": "17O", "quadrupole_coupling_size_MHz": 2.35, "highest_NQR_line_MHz": 0.631}, "O5": {"Vzz_1e21_V_per_m2": -4.53, "asymmetry": 0.91, "isotope": "17O", "quadrupole_coupling_size_MHz": 2.8, "highest_NQR_line_MHz": 0.752}, "O6": {"Vzz_1e21_V_per_m2": -3.88, "asymmetry": 0.8, "isotope": "17O", "quadrupole_coupling_size_MHz": 2.4, "highest_NQR_line_MHz": 0.657}, "O7": {"Vzz_1e21_V_per_m2": -5.84, "asymmetry": 0.24, "isotope": "17O", "quadrupole_coupling_size_MHz": 3.61, "highest_NQR_line_MHz": 1.07}, "O8": {"Vzz_1e21_V_per_m2": -5.28, "asymmetry": 0.3, "isotope": "17O", "quadrupole_coupling_size_MHz": 3.27, "highest_NQR_line_MHz": 0.965}, "O9": {"Vzz_1e21_V_per_m2": 5.23, "asymmetry": 0.95, "isotope": "17O", "quadrupole_coupling_size_MHz": 3.24, "highest_NQR_line_MHz": 0.863}, "O10": {"Vzz_1e21_V_per_m2": 2.16, "asymmetry": 0.45, "isotope": "17O", "quadrupole_coupling_size_MHz": 1.34, "highest_NQR_line_MHz": 0.387}, "O11": {"Vzz_1e21_V_per_m2": 3.66, "asymmetry": 0.93, "isotope": "17O", "quadrupole_coupling_size_MHz": 2.26, "highest_NQR_line_MHz": 0.606}, "O12": {"Vzz_1e21_V_per_m2": -3.83, "asymmetry": 0.93, "isotope": "17O", "quadrupole_coupling_size_MHz": 2.37, "highest_NQR_line_MHz": 0.635}}}, "ground_state": {"method": "r²SCAN+U", "program": "dft", "energy_above_hull_meV_per_atom": 105, "magnetic_order": "ferrimagnetic"}, "notes_on_the_results": {"notes": ["Where the asymmetry is near 1, Vzz's sign and axis say little.", "The remaining notes are on the crystal's structure and ground state.", "The crystal's relaxation began in space group Pmn2_1 with 18 atoms in the primitive cell, and didn't keep that symmetry.", "One compound that might be among its lowest competing phases, W₈O₂₁ (from the Materials Project, space group Pbam, with 116 atoms in its primitive cell), went uncalculated, so the energy above the hull may be too low.", "The electrons with a U may settle in several states, and this is the lowest that a search found in this cell."]}, "run_times": {"this_property": ["r²SCAN+U single point with electric field gradients (36 atoms, 96 k-points, spin-polarised): 77 s on 16 vCPUs (AMD EPYC)."]}}